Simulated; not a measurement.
{"formula": "Ca3PbCl8", "space_group": "R-3m", "property": "refractive index and optical absorption", "method": {"name": "r²SCAN+rVV10 by independent particles, moved to HSE06's gap, without excitons, local fields, phonons or spin–orbit coupling", "program": "dft", "known_error": "In our tests on 54 crystals with direct gaps over 1.2 eV, it missed the refractive index measured below the gap by 3% on average, while Abbe numbers were about a quarter too high, and absorption near the edge was often only half the measured."}, "notes": ["Local fields would lower the index and the absorption most for light polarised perpendicular to its layers. In our tests on four layered semiconductors, that index less the one within the layers was 0.2 to 0.6 too high, so a large birefringence may be half the real one, and a small one many times too small or of the wrong sign.", "The onsets share the error of HSE06's gap. In our tests on ten halides of Tl or Pb, HSE06 without spin–orbit coupling missed the measured gap by 0.3 eV on average, either way.", "In our tests on five halides of Tl or Pb, HSE06's gap with the coupling was 0.4 to 1.0 eV narrower than the measured one.", "Coordinates of k are in the reciprocal axes of the conventional cell.", "The remaining notes are on the crystal's structure and ground state.", "Without spin–orbit coupling, the gap in r²SCAN+rVV10 of a halide of Tl or Pb is typically about 10% too narrow.", "With spin–orbit coupling a gap in r²SCAN+rVV10 is usually too narrow, so it needn't be nearer the real one than the gap without."], "caution": "Some of these results are doubtful; see the notes after them.", "values": {"refractive_index_at_long_wavelengths": 1.78, "electronic_permittivity": 3.18, "refractive_index_at_589_nm": 1.82, "refractive_index_at_589_nm_by_polarisation": {"across c": 1.84, "along c": 1.77}, "birefringence_at_long_wavelengths": 0.068, "birefringence_at_589_nm": 0.073, "abbe_number": 32, "onset_of_direct_absorption_at_1_per_μm_eV": 5.52, "onset_above_band_gap_eV": 0.35, "onset_of_direct_absorption_at_10_per_μm_eV": 5.52, "direct_absorption_at_589_nm_per_μm": 0, "efficiency_of_an_ideal_solar_cell_0.5_μm_thick_by_direct_absorption_percent": 0.0}, "structure": {"cell": {"a": 8.379, "c": 16.567}, "sites": [["Ca", "9d", 0.5, 0, 0.5], ["Pb", "3b", 0, 0, 0.5], ["Cl", "6c", 0, 0, 0.2498], ["Cl", "18h", 0.1592, 0.8408, 0.0831]], "relaxed_in": "r²SCAN+rVV10", "starting_structure": "a calculated one from the Alexandria database"}, "ground_state": {"method": "r²SCAN+rVV10", "program": "dft", "energy_above_hull_meV_per_atom": 44, "magnetic_order": "none"}, "notes_on_the_results": {"notes": ["Every transition is moved up by 0.63 eV, which makes the least direct gap 5.52 eV, as in HSE06. The band gap in HSE06 is 5.17 eV, and without phonons nothing is absorbed between the two.", "The transition across r²SCAN+rVV10's least direct gap, at a point near k = (0.07, 0.13, 1.48), is allowed: its Kane energy 2|p|²/m is 1.07 eV, as a mean over polarisations (0.00 across c and 3.2 along c).", "Up to 13 eV, the mean ε₂, smoothed by 0.1 eV, has 5 peaks, of which the lowest in energy and the most prominent are 3.4 at 6.5 eV, 4.2 at 7.2 eV, 3.9 at 8.1 eV and 3.8 at 9.7 eV.", "Spin–orbit coupling, which is left out, narrows the least direct gap by 0.76 eV, and may move the onsets by as much."]}, "run_times": {"this_property": ["HSE06 single point with band energies (12 atoms, 3×3×3 k-mesh, bands at 5 k-points): 19 s on 16 vCPUs (Intel Xeon).", "r²SCAN+rVV10 single point with independent-particle optics (12 atoms, 4×4×4 k-mesh, 125 bands, k·p interpolation between the k-points): 34 s on 4 vCPUs (AMD EPYC).", "r²SCAN+rVV10 single point with independent-particle optics (12 atoms, 4×4×4 k-mesh, 1 k-point for the optics, 49 empty bands): 19 s on 4 vCPUs (AMD EPYC).", "Together these used 8.6 vCPU-minutes."]}}